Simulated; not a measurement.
{"formula": "C6H6AgN3O4", "space_group": "P2_1/c", "property": "spin–orbit splittings at the band edges", "method": {"name": "r²SCAN with spin–orbit coupling", "program": "dft", "known_error": "In our tests on 11 semiconductors with no atom heavier than tellurium, r²SCAN's split-off energies were typically 5% under the measured ones (in Carrier and Wei, arXiv:cond-mat/0403409), while its gaps are usually too narrow, and its spin splittings have had only one test against measurement (Sakano et al., arXiv:1205.3005)."}, "notes": ["The bands, and so the gap, were made self-consistent with spin–orbit coupling, with no atom moved.", "The crystal has an inversion, which with time reversal keeps every level twofold, so no band's spins are split.", "Coordinates of k are in the reciprocal axes of the conventional cell.", "The remaining notes are on the crystal's structure and ground state.", "r²SCAN+rVV10 puts Cu's and Ag's filled d levels too high, so such a compound's gap is typically 0.6 to 1.1 eV too narrow, and can close."], "values": {"r²SCAN_gap_without_the_coupling_eV": 3.58, "r²SCAN_gap_with_the_coupling_eV": 3.55, "valence_top_at": "Γ", "conduction_bottom_at": "zone-boundary point k = (0.5, 0, 0)", "valence_spin_splitting_meV": 0, "valence_spin_splitting_coefficient_α_eV_Å": 0, "conduction_spin_splitting_meV": 0, "conduction_spin_splitting_coefficient_α_eV_Å": 0}, "structure": {"cell": {"a": 7.853, "b": 7.974, "c": 12.518, "beta": 93.63}, "sites": [["Ag", "4e", 0.0444, 0.2291, 0.0348], ["C", "4e", 0.0774, 0.1684, 0.2927], ["C", "4e", 0.1782, 0.6595, 0.2723], ["C", "4e", 0.3252, 0.6499, 0.0994], ["C", "4e", 0.3699, 0.5366, 0.5922], ["C", "4e", 0.4141, 0.0211, 0.6165], ["C", "4e", 0.4478, 0.7053, 0.6181], ["O", "4e", 0.2452, 0.5182, 0.5283], ["O", "4e", 0.3104, 0.1434, 0.6275], ["O", "4e", 0.4297, 0.531, 0.883], ["O", "4e", 0.4498, 0.0854, 0.1427], ["N", "4e", 0.016, 0.6677, 0.1231], ["N", "4e", 0.018, 0.6636, 0.301], ["N", "4e", 0.1796, 0.6629, 0.166], ["H", "4e", 0.2151, 0.1689, 0.3002], ["H", "4e", 0.2918, 0.6523, 0.3253], ["H", "4e", 0.2711, 0.6507, 0.0167], ["H", "4e", 0.3883, 0.2081, 0.1308], ["H", "4e", 0.446, 0.2237, 0.9333], ["H", "4e", 0.5025, 0.7038, 0.7003]], "relaxed_in": "r²SCAN+rVV10", "starting_structure": "a measured one from the Crystallography Open Database"}, "ground_state": {"method": "r²SCAN+rVV10", "program": "dft", "energy_above_hull_meV_per_atom": 221, "magnetic_order": "none"}, "notes_on_the_results": {"notes": ["Without the coupling, neither edge is a threefold level that lies clear of the other bands, so no split-off energy is given."]}, "run_times": {"this_property": ["r²SCAN single point, 2 runs (80 atoms): 11 s (12 k-points) and 30 s (60 k-points) on 16 vCPUs (Intel Xeon).", "r²SCAN single point with band energies, 3 runs (80 atoms, 12 k-points): from 21 s (bands at 8 k-points) to 37 s (bands at 43 k-points) on 16 vCPUs (Intel Xeon), summing to 89 s.", "r²SCAN+SOC single point with band energies (80 atoms, 12 k-points, with a search for the band edges over many further k-points): 33 s on 16 vCPUs (AMD EPYC).", "Together these used 43 vCPU-minutes."]}}